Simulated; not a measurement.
{"material": "amorphous AlNbO₄ on GaN", "family": "amorphous insulators on GaN and silicon carbide", "design": {"channel": "GaN", "host": "Nb", "guest": "Al", "share": 0.5, "nitrogen": 0}, "what": "one periodic stack of amorphous AlNbO₄ and GaN(0001), with two interfaces", "formula": "Al19Ga120Nb19H18N120O85", "method": "Quenched from the melt with the learned potential PET-MAD, and partly relaxed in r²SCAN with the channel's inner planes held. The barriers use this stack's line-up, HSE06 edges for the channel, and dielectric-dependent PBE0 edges for the vibrating glass. The channel is two mirrored halves, whose backs are capped with hydrogen and face each other across a gap.", "check_against_measurements": {"summary": "Barriers for holes were compared with 18 photoemission values from three groups, mostly of simple oxides on GaN. A change of insulator within one group's values was 0.63 eV off, against 1.03 eV for predicting no change, but among the metal oxides alone it was hardly better than predicting no change. Barriers for electrons failed the same check (1.6 eV off, no better than no change), and oxynitrides, the interface's own dipole and the other properties are unchecked.", "properties": {"barrier for holes": {"bar": "missed, with an error in a change of 0.63 eV, where 0.5 was allowed and predicting no change gives 1.03", "least_change_taken_as_resolved": "0.65 eV"}}, "failed": {"barrier for electrons": "an error in a change of 1.63 eV, against a bar of 0.50 and 1.60 for predicting no change"}}, "known_limit": "Against 12 measured cases on GaN and SiC, ten of this method's conduction edges were within about 0.8 eV, as often high as low. MgO's was about 3 eV too low, and that of an oxide of Al and Ti 1.5 eV too high. So a change in the barrier for electrons between insulators was no better than predicting none.", "caveats": ["By our own rule, a cell is partly crystallised if its cations' strongest Bragg peak is over half a perfect crystal's. Glassy ones have 0.15 to 0.4 of it, and some lie between.", "The hybrid's gaps of these glasses can miss those of real films by about 2 eV either way. Silica's is 9.9 eV against a measured 8.9 (Afanas'ev and Stesmans, 2000), and MgO's barriers on GaN are 2.3 eV for holes and 0.1 for electrons, against a measured 1.2 and 2.8 (Supardan and colleagues, 2019)."], "against_photoemission": "This very pair wasn't compared. In the check's Al₂O₃ on GaN, the insulator's conduction edge over the channel's valence edge is 0.13 eV above the median of 3 series of measurements (whose values span 0.8 eV), and the barrier for holes is within 0.1 eV of the median of 2 series of measurements (whose values span 0.8 eV). In the check's Al₀.₆₄Ti₀.₃₆O₁.₆₈ on GaN, the insulator's conduction edge over the channel's valence edge is 1.55 eV above one group's measured value, and the barrier for holes is 0.66 eV above one group's measured value. This design may miss by another amount.", "quench_ps": 13.8, "partly_crystallised": false, "strongest_bragg_peak_of_the_cations": 0.244, "barriers_ev": {"electrons": 1.255, "holes": 1.458}, "r2scan_gap_at_one_k_point_ev": 2.4, "largest_force_left_ev_angstrom": 0.09, "structure_from_learned_potential": {"lattice_angstrom": [[9.567, 5.524, 0.0], [-9.567, 5.524, 0.0], [0.0, 0.0, 46.631]], "sites_fractional": [["Ga", 0.9972, 0.5023, 0.6017], ["Ga", 0.1684, 0.8404, 0.6018], ["Ga", 0.0038, 0.0095, 0.601], ["Ga", 0.1678, 0.3395, 0.6032], ["Ga", 0.3321, 0.6751, 0.6022], ["Ga", 0.3328, 0.178, 0.6038], ["Ga", 0.5036, 0.5053, 0.6022], ["Ga", 0.6656, 0.835, 0.5989], ["Ga", 0.4983, 0.0052, 0.6019], ["Ga", 0.659, 0.3285, 0.5987], ["Ga", 0.838, 0.6739, 0.6022], ["Ga", 0.8283, 0.1655, 0.6023], ["N", 0.1628, 0.6702, 0.5878], ["N", 0.3336, 0.01, 0.589], ["N", 0.1686, 0.1767, 0.5878], ["N", 0.3358, 0.5077, 0.5896], ["N", 0.4975, 0.8369, 0.5873], ["N", 0.4971, 0.3383, 0.5867], ["N", 0.6706, 0.6698, 0.588], ["N", 0.8343, 0.0032, 0.5876], ["N", 0.6654, 0.1656, 0.5867], ["N", 0.8293, 0.5008, 0.5892], ["N", 0.0021, 0.8394, 0.5876], ["N", 0.9971, 0.3343, 0.5893], ["Ga", 0.1663, 0.6674, 0.5461], ["Ga", 0.3336, 0.0021, 0.5467], ["Ga", 0.1677, 0.1684, 0.5462], ["Ga", 0.3338, 0.5009, 0.5469], ["Ga", 0.4989, 0.8336, 0.5458], ["Ga", 0.4984, 0.3334, 0.5457], ["Ga", 0.6672, 0.6663, 0.546], ["Ga", 0.8341, 0.0009, 0.5459], ["Ga", 0.6665, 0.1656, 0.5455], ["Ga", 0.8331, 0.5005, 0.5463], ["Ga", 0.0005, 0.8342, 0.546], ["Ga", 0.9997, 0.333, 0.5467], ["N", 0.0, 0.5, 0.5323], ["N", 0.1667, 0.8333, 0.5323], ["N", 0.0, 0.0, 0.5323], ["N", 0.1667, 0.3333, 0.5323], ["N", 0.3333, 0.6667, 0.5323], ["N", 0.3333, 0.1667, 0.5323], ["N", 0.5, 0.5, 0.5323], ["N", 0.6667, 0.8333, 0.5323], ["N", 0.5, 0.0, 0.5323], ["N", 0.6667, 0.3333, 0.5323], ["N", 0.8333, 0.6667, 0.5323], ["N", 0.8333, 0.1667, 0.5323], ["Ga", 0.0, 0.5, 0.4903], ["Ga", 0.1667, 0.8333, 0.4903], ["Ga", 0.0, 0.0, 0.4903], ["Ga", 0.1667, 0.3333, 0.4903], ["Ga", 0.3333, 0.6667, 0.4903], ["Ga", 0.3333, 0.1667, 0.4903], ["Ga", 0.5, 0.5, 0.4903], ["Ga", 0.6667, 0.8333, 0.4903], ["Ga", 0.5, 0.0, 0.4903], ["Ga", 0.6667, 0.3333, 0.4903], ["Ga", 0.8333, 0.6667, 0.4903], ["Ga", 0.8333, 0.1667, 0.4903], ["N", 0.1667, 0.6667, 0.4766], ["N", 0.3333, 1.0, 0.4766], ["N", 0.1667, 0.1667, 0.4766], ["N", 0.3333, 0.5, 0.4766], ["N", 0.5, 0.8333, 0.4766], ["N", 0.5, 0.3333, 0.4766], ["N", 0.6667, 0.6667, 0.4766], ["N", 0.8333, 1.0, 0.4766], ["N", 0.6667, 0.1667, 0.4766], ["N", 0.8333, 0.5, 0.4766], ["N", 0.0, 0.8333, 0.4766], ["N", 1.0, 0.3333, 0.4766], ["Ga", 0.1667, 0.6667, 0.4346], ["Ga", 0.3333, 1.0, 0.4346], ["Ga", 0.1667, 0.1667, 0.4346], ["Ga", 0.3333, 0.5, 0.4346], ["Ga", 0.5, 0.8333, 0.4346], ["Ga", 0.5, 0.3333, 0.4346], ["Ga", 0.6667, 0.6667, 0.4346], ["Ga", 0.8333, 1.0, 0.4346], ["Ga", 0.6667, 0.1667, 0.4346], ["Ga", 0.8333, 0.5, 0.4346], ["Ga", 0.0, 0.8333, 0.4346], ["Ga", 1.0, 0.3333, 0.4346], ["N", 0.0, 0.5, 0.4209], ["N", 0.1667, 0.8333, 0.4209], ["N", 0.0, 0.0, 0.4209], ["N", 0.1667, 0.3333, 0.4209], ["N", 0.3333, 0.6667, 0.4209], ["N", 0.3333, 0.1667, 0.4209], ["N", 0.5, 0.5, 0.4209], ["N", 0.6667, 0.8333, 0.4209], ["N", 0.5, 0.0, 0.4209], ["N", 0.6667, 0.3333, 0.4209], ["N", 0.8333, 0.6667, 0.4209], ["N", 0.8333, 0.1667, 0.4209], ["Ga", 0.0, 0.5, 0.3789], ["Ga", 0.1667, 0.8333, 0.3789], ["Ga", 0.0, 0.0, 0.3789], ["Ga", 0.1667, 0.3333, 0.3789], ["Ga", 0.3333, 0.6667, 0.3789], ["Ga", 0.3333, 0.1667, 0.3789], ["Ga", 0.5, 0.5, 0.3789], ["Ga", 0.6667, 0.8333, 0.3789], ["Ga", 0.5, 0.0, 0.3789], ["Ga", 0.6667, 0.3333, 0.3789], ["Ga", 0.8333, 0.6667, 0.3789], ["Ga", 0.8333, 0.1667, 0.3789], ["N", 0.1667, 0.6667, 0.3652], ["N", 0.3333, 1.0, 0.3652], ["N", 0.1667, 0.1667, 0.3652], ["N", 0.3333, 0.5, 0.3652], ["N", 0.5, 0.8333, 0.3652], ["N", 0.5, 0.3333, 0.3652], ["N", 0.6667, 0.6667, 0.3652], ["N", 0.8333, 1.0, 0.3652], ["N", 0.6667, 0.1667, 0.3652], ["N", 0.8333, 0.5, 0.3652], ["N", 0.0, 0.8333, 0.3652], ["N", 1.0, 0.3333, 0.3652], ["H", 0.3333, 1.0, 0.3433], ["H", 0.1667, 0.1667, 0.3433], ["H", 0.3333, 0.5, 0.3433], ["H", 0.5, 0.8333, 0.3433], ["H", 0.6667, 0.6667, 0.3433], ["H", 0.6667, 0.1667, 0.3433], ["H", 0.8333, 0.5, 0.3433], ["H", 0.0, 0.8333, 0.3433], ["H", 1.0, 0.3333, 0.3433], ["Ga", 0.008, 0.5058, 0.9981], ["Ga", 0.1714, 0.8339, 0.0017], ["Ga", 0.0017, 0.9978, 0.0012], ["Ga", 0.1713, 0.3391, 0.0011], ["Ga", 0.3408, 0.6722, 0.9994], ["Ga", 0.3368, 0.1688, 0.0012], ["Ga", 0.5082, 0.4986, 0.9993], ["Ga", 0.6688, 0.8408, 0.0005], ["Ga", 0.5, 0.0053, 0.0008], ["Ga", 0.6757, 0.3329, 0.9997], ["Ga", 0.8396, 0.67, 0.0006], ["Ga", 0.8447, 0.1722, 0.0003], ["N", 0.1734, 0.6687, 0.0142], ["N", 0.3337, 0.0016, 0.0151], ["N", 0.1677, 0.1687, 0.0134], ["N", 0.3452, 0.5062, 0.0132], ["N", 0.5035, 0.839, 0.0143], ["N", 0.507, 0.3329, 0.014], ["N", 0.6714, 0.6723, 0.0125], ["N", 0.8375, 0.0017, 0.0146], ["N", 0.673, 0.166, 0.0136], ["N", 0.8399, 0.5037, 0.0136], ["N", 0.0047, 0.8339, 0.0148], ["N", 0.0053, 0.3408, 0.0145], ["Ga", 0.1672, 0.6661, 0.0555], ["Ga", 0.3333, 0.9999, 0.0563], ["Ga", 0.1666, 0.1669, 0.0556], ["Ga", 0.3356, 0.5016, 0.0553], ["Ga", 0.5001, 0.8339, 0.0557], ["Ga", 0.5013, 0.3334, 0.0556], ["Ga", 0.6673, 0.6675, 0.0551], ["Ga", 0.8336, 0.0003, 0.0559], ["Ga", 0.6677, 0.1666, 0.0554], ["Ga", 0.8348, 0.5004, 0.0552], ["Ga", 0.0005, 0.8332, 0.0561], ["Ga", 0.0004, 0.3348, 0.0557], ["N", 0.0, 0.5, 0.0694], ["N", 0.1667, 0.8333, 0.0694], ["N", 0.0, 0.0, 0.0694], ["N", 0.1667, 0.3333, 0.0694], ["N", 0.3333, 0.6667, 0.0694], ["N", 0.3333, 0.1667, 0.0694], ["N", 0.5, 0.5, 0.0694], ["N", 0.6667, 0.8333, 0.0694], ["N", 0.5, 0.0, 0.0694], ["N", 0.6667, 0.3333, 0.0694], ["N", 0.8333, 0.6667, 0.0694], ["N", 0.8333, 0.1667, 0.0694], ["Ga", 0.0, 0.5, 0.1114], ["Ga", 0.1667, 0.8333, 0.1114], ["Ga", 0.0, 0.0, 0.1114], ["Ga", 0.1667, 0.3333, 0.1114], ["Ga", 0.3333, 0.6667, 0.1114], ["Ga", 0.3333, 0.1667, 0.1114], ["Ga", 0.5, 0.5, 0.1114], ["Ga", 0.6667, 0.8333, 0.1114], ["Ga", 0.5, 0.0, 0.1114], ["Ga", 0.6667, 0.3333, 0.1114], ["Ga", 0.8333, 0.6667, 0.1114], ["Ga", 0.8333, 0.1667, 0.1114], ["N", 0.1667, 0.6667, 0.1251], ["N", 0.3333, 1.0, 0.1251], ["N", 0.1667, 0.1667, 0.1251], ["N", 0.3333, 0.5, 0.1251], ["N", 0.5, 0.8333, 0.1251], ["N", 0.5, 0.3333, 0.1251], ["N", 0.6667, 0.6667, 0.1251], ["N", 0.8333, 1.0, 0.1251], ["N", 0.6667, 0.1667, 0.1251], ["N", 0.8333, 0.5, 0.1251], ["N", 0.0, 0.8333, 0.1251], ["N", 1.0, 0.3333, 0.1251], ["Ga", 0.1667, 0.6667, 0.1671], ["Ga", 0.3333, 1.0, 0.1671], ["Ga", 0.1667, 0.1667, 0.1671], ["Ga", 0.3333, 0.5, 0.1671], ["Ga", 0.5, 0.8333, 0.1671], ["Ga", 0.5, 0.3333, 0.1671], ["Ga", 0.6667, 0.6667, 0.1671], ["Ga", 0.8333, 1.0, 0.1671], ["Ga", 0.6667, 0.1667, 0.1671], ["Ga", 0.8333, 0.5, 0.1671], ["Ga", 0.0, 0.8333, 0.1671], ["Ga", 1.0, 0.3333, 0.1671], ["N", 0.0, 0.5, 0.1808], ["N", 0.1667, 0.8333, 0.1808], ["N", 0.0, 0.0, 0.1808], ["N", 0.1667, 0.3333, 0.1808], ["N", 0.3333, 0.6667, 0.1808], ["N", 0.3333, 0.1667, 0.1808], ["N", 0.5, 0.5, 0.1808], ["N", 0.6667, 0.8333, 0.1808], ["N", 0.5, 0.0, 0.1808], ["N", 0.6667, 0.3333, 0.1808], ["N", 0.8333, 0.6667, 0.1808], ["N", 0.8333, 0.1667, 0.1808], ["Ga", 0.0, 0.5, 0.2228], ["Ga", 0.1667, 0.8333, 0.2228], ["Ga", 0.0, 0.0, 0.2228], ["Ga", 0.1667, 0.3333, 0.2228], ["Ga", 0.3333, 0.6667, 0.2228], ["Ga", 0.3333, 0.1667, 0.2228], ["Ga", 0.5, 0.5, 0.2228], ["Ga", 0.6667, 0.8333, 0.2228], ["Ga", 0.5, 0.0, 0.2228], ["Ga", 0.6667, 0.3333, 0.2228], ["Ga", 0.8333, 0.6667, 0.2228], ["Ga", 0.8333, 0.1667, 0.2228], ["N", 0.1667, 0.6667, 0.2365], ["N", 0.3333, 1.0, 0.2365], ["N", 0.1667, 0.1667, 0.2365], ["N", 0.3333, 0.5, 0.2365], ["N", 0.5, 0.8333, 0.2365], ["N", 0.5, 0.3333, 0.2365], ["N", 0.6667, 0.6667, 0.2365], ["N", 0.8333, 1.0, 0.2365], ["N", 0.6667, 0.1667, 0.2365], ["N", 0.8333, 0.5, 0.2365], ["N", 0.0, 0.8333, 0.2365], ["N", 1.0, 0.3333, 0.2365], ["H", 0.3333, 1.0, 0.2584], ["H", 0.1667, 0.1667, 0.2584], ["H", 0.3333, 0.5, 0.2584], ["H", 0.5, 0.8333, 0.2584], ["H", 0.6667, 0.6667, 0.2584], ["H", 0.6667, 0.1667, 0.2584], ["H", 0.8333, 0.5, 0.2584], ["H", 0.0, 0.8333, 0.2584], ["H", 1.0, 0.3333, 0.2584], ["Nb", 0.4978, 0.9152, 0.725], ["O", 0.119, 0.9257, 0.7439], ["O", 0.8587, 0.6689, 0.96], ["O", 0.3374, 0.2346, 0.6422], ["Nb", 0.6517, 0.9611, 0.6605], ["O", 0.4258, 0.2732, 0.8218], ["O", 0.9996, 0.5033, 0.6425], ["O", 0.5584, 0.4825, 0.9618], ["O", 0.6884, 0.6337, 0.9102], ["O", 0.0526, 0.5303, 0.9596], ["O", 0.3311, 0.1578, 0.9624], ["Al", 0.9034, 0.5666, 0.6623], ["O", 0.7063, 0.3905, 0.9117], ["O", 0.5357, 0.4245, 0.871], ["Nb", 0.4494, 0.2415, 0.8609], ["O", 0.3277, 0.8604, 0.921], ["Al", 0.1528, 0.9349, 0.7076], ["O", 0.7776, 0.121, 0.6406], ["Al", 0.3233, 0.841, 0.6601], ["O", 0.497, 0.8391, 0.8388], ["O", 0.9797, 0.6176, 0.6962], ["O", 0.4418, 0.4539, 0.7581], ["O", 0.0645, 0.5999, 0.7442], ["Al", 0.8981, 0.5533, 0.7295], ["O", 0.5954, 0.2644, 0.6358], ["Al", 0.3385, 0.9752, 0.7822], ["O", 0.2362, 0.7927, 0.7904], ["O", 0.3225, 0.7341, 0.7346], ["O", 0.1994, 0.447, 0.7559], ["O", 0.8242, 0.6152, 0.8626], ["Nb", 0.5041, 0.4011, 0.7902], ["O", 0.1674, 0.3629, 0.6432], ["Al", 0.6646, 0.6012, 0.8726], ["O", 0.9847, 0.8814, 0.6913], ["O", 0.155, 0.8231, 0.9616], ["Nb", 0.5477, 0.3611, 0.6608], ["O", 0.1779, 0.8578, 0.6424], ["O", 0.9171, 0.8996, 0.7899], ["O", 0.4942, 0.0405, 0.8028], ["Nb", 0.5433, 0.7253, 0.8121], ["O", 0.8973, 0.6999, 0.6414], ["O", 0.0429, 0.1825, 0.7937], ["O", 0.6974, 0.955, 0.8028], ["Al", 0.1139, 0.6837, 0.8159], ["O", 0.519, 0.263, 0.7672], ["O", 0.3026, 0.3707, 0.6985], ["Nb", 0.2264, 0.6178, 0.7671], ["O", 0.7234, 0.3423, 0.9619], ["O", 0.4758, 0.537, 0.8165], ["O", 0.1795, 0.5427, 0.6917], ["Al", 0.1584, 0.6641, 0.7097], ["O", 0.6403, 0.7277, 0.8549], ["Al", 0.8486, 0.0072, 0.9482], ["O", 0.4733, 0.02, 0.9616], ["O", 0.1883, 0.5572, 0.916], ["Nb", 0.0901, 0.3839, 0.9322], ["O", 0.2041, 0.2043, 0.7474], ["Nb", 0.0976, 0.0497, 0.7694], ["Nb", 0.1968, 0.2245, 0.6732], ["Al", 0.2903, 0.3775, 0.7364], ["O", 0.0107, 0.7152, 0.9138], ["O", 0.0262, 0.1539, 0.6908], ["O", 0.6474, 0.8246, 0.6384], ["O", 0.8964, 0.2909, 0.9118], ["Nb", 0.5131, 0.893, 0.936], ["O", 0.1377, 0.259, 0.9136], ["Nb", 0.0805, 0.1045, 0.8869], ["O", 0.7318, 0.4646, 0.6728], ["O", 0.2371, 0.0946, 0.6899], ["O", 0.8533, 0.664, 0.7474], ["O", 0.4197, 0.0125, 0.747], ["Al", 0.7686, 0.9224, 0.7702], ["O", 0.9621, 0.6857, 0.808], ["Al", 0.8322, 0.1266, 0.8917], ["O", 0.9805, 0.1664, 0.8674], ["Nb", 0.0008, 0.7414, 0.8741], ["O", 0.902, 0.9916, 0.7431], ["O", 0.3593, 0.7269, 0.961], ["O", 0.4785, 0.9679, 0.6411], ["O", 0.47, 0.8517, 0.6855], ["O", 0.6582, 0.0804, 0.9219], ["Al", 0.7387, 0.2664, 0.9293], ["O", 0.2919, 0.678, 0.6414], ["Al", 0.0247, 0.8711, 0.6542], ["O", 0.4009, 0.6928, 0.787], ["O", 0.23, 0.0428, 0.7928], ["Al", 0.1956, 0.6911, 0.941], ["O", 0.8773, 0.0159, 0.9115], ["O", 0.2491, 0.1646, 0.8677], ["O", 0.9533, 0.9397, 0.9627], ["Al", 0.9108, 0.9885, 0.7054], ["O", 0.6685, 0.8907, 0.9611], ["Nb", 0.5772, 0.2364, 0.7302], ["O", 0.5006, 0.2902, 0.7015], ["O", 0.1377, 0.987, 0.9213], ["Al", 0.1609, 0.5116, 0.6562], ["Al", 0.5937, 0.8449, 0.8697], ["O", 0.6125, 0.1055, 0.7103], ["O", 0.1932, 0.3855, 0.9635], ["Nb", 0.3256, 0.0407, 0.9333], ["Nb", 0.704, 0.5202, 0.937], ["O", 0.0057, 0.9095, 0.8707], ["O", 0.0345, 0.0197, 0.6396], ["O", 0.5422, 0.5045, 0.6411], ["O", 0.8972, 0.173, 0.9627], ["O", 0.8101, 0.2266, 0.8192], ["O", 0.753, 0.3876, 0.732], ["O", 0.5335, 0.8052, 0.9045], ["O", 0.1322, 0.721, 0.8525], ["O", 0.2338, 0.8393, 0.695], ["O", 0.4244, 0.1565, 0.9044], ["O", 0.6924, 0.5134, 0.7971], ["Nb", 0.9718, 0.3018, 0.7936], ["Nb", 0.6336, 0.0634, 0.8268], ["O", 0.5637, 0.165, 0.8535], ["O", 0.0946, 0.5207, 0.8019], ["O", 0.8845, 0.2696, 0.7618], ["O", 0.7479, 0.9456, 0.6914], ["Nb", 0.8382, 0.7004, 0.7846], ["Al", 0.0128, 0.83, 0.9431], ["O", 0.672, 0.7347, 0.7824], ["O", 0.6223, 0.9017, 0.7475], ["O", 0.7021, 0.027, 0.8663]]}, "structure_after_r2scan": {"lattice_angstrom": [[9.567, 5.524, 0.0], [-9.567, 5.524, 0.0], [0.0, 0.0, 46.631]], "sites_fractional": [["Ga", 0.9949, 0.4987, 0.6014], ["Ga", 0.1665, 0.8361, 0.6017], ["Ga", 0.002, 0.0052, 0.6007], ["Ga", 0.1648, 0.3341, 0.6027], ["Ga", 0.3291, 0.6696, 0.6021], ["Ga", 0.3311, 0.1738, 0.6033], ["Ga", 0.5011, 0.5012, 0.6023], ["Ga", 0.663, 0.832, 0.5991], ["Ga", 0.4955, 0.0007, 0.6024], ["Ga", 0.6563, 0.3249, 0.5989], ["Ga", 0.8358, 0.6697, 0.6017], ["Ga", 0.8253, 0.1615, 0.6028], ["N", 0.1608, 0.6666, 0.5876], ["N", 0.3317, 0.006, 0.5889], ["N", 0.1665, 0.1722, 0.5875], ["N", 0.3332, 0.5032, 0.5894], ["N", 0.4947, 0.833, 0.5873], ["N", 0.4952, 0.3351, 0.5865], ["N", 0.6684, 0.6667, 0.5881], ["N", 0.8325, 0.0, 0.5878], ["N", 0.6626, 0.1618, 0.587], ["N", 0.827, 0.4971, 0.5889], ["N", 0.0003, 0.8357, 0.5875], ["N", 0.9944, 0.3304, 0.5891], ["Ga", 0.1661, 0.667, 0.546], ["Ga", 0.3335, 0.0016, 0.5467], ["Ga", 0.1675, 0.1679, 0.5461], ["Ga", 0.3335, 0.5005, 0.5468], ["Ga", 0.4985, 0.8333, 0.5459], ["Ga", 0.4984, 0.3333, 0.5456], ["Ga", 0.6669, 0.666, 0.5461], ["Ga", 0.8338, 0.0006, 0.546], ["Ga", 0.6661, 0.1651, 0.5457], ["Ga", 0.8327, 0.4999, 0.5462], ["Ga", 0.0005, 0.8338, 0.546], ["Ga", 0.9992, 0.3323, 0.5467], ["N", 0.0, 0.5, 0.5323], ["N", 0.1667, 0.8333, 0.5323], ["N", 0.0, 0.0, 0.5323], ["N", 0.1667, 0.3333, 0.5323], ["N", 0.3333, 0.6667, 0.5323], ["N", 0.3333, 0.1667, 0.5323], ["N", 0.5, 0.5, 0.5323], ["N", 0.6667, 0.8333, 0.5323], ["N", 0.5, 0.0, 0.5323], ["N", 0.6667, 0.3333, 0.5323], ["N", 0.8333, 0.6667, 0.5323], ["N", 0.8333, 0.1667, 0.5323], ["Ga", 0.0, 0.5, 0.4903], ["Ga", 0.1667, 0.8333, 0.4903], ["Ga", 0.0, 0.0, 0.4903], ["Ga", 0.1667, 0.3333, 0.4903], ["Ga", 0.3333, 0.6667, 0.4903], ["Ga", 0.3333, 0.1667, 0.4903], ["Ga", 0.5, 0.5, 0.4903], ["Ga", 0.6667, 0.8333, 0.4903], ["Ga", 0.5, 0.0, 0.4903], ["Ga", 0.6667, 0.3333, 0.4903], ["Ga", 0.8333, 0.6667, 0.4903], ["Ga", 0.8333, 0.1667, 0.4903], ["N", 0.1667, 0.6667, 0.4766], ["N", 0.3333, 1.0, 0.4766], ["N", 0.1667, 0.1667, 0.4766], ["N", 0.3333, 0.5, 0.4766], ["N", 0.5, 0.8333, 0.4766], ["N", 0.5, 0.3333, 0.4766], ["N", 0.6667, 0.6667, 0.4766], ["N", 0.8333, 1.0, 0.4766], ["N", 0.6667, 0.1667, 0.4766], ["N", 0.8333, 0.5, 0.4766], ["N", 0.0, 0.8333, 0.4766], ["N", 1.0, 0.3333, 0.4766], ["Ga", 0.1667, 0.6667, 0.4346], ["Ga", 0.3333, 1.0, 0.4346], ["Ga", 0.1667, 0.1667, 0.4346], ["Ga", 0.3333, 0.5, 0.4346], ["Ga", 0.5, 0.8333, 0.4346], ["Ga", 0.5, 0.3333, 0.4346], ["Ga", 0.6667, 0.6667, 0.4346], ["Ga", 0.8333, 1.0, 0.4346], ["Ga", 0.6667, 0.1667, 0.4346], ["Ga", 0.8333, 0.5, 0.4346], ["Ga", 0.0, 0.8333, 0.4346], ["Ga", 1.0, 0.3333, 0.4346], ["N", 0.0, 0.5, 0.4209], ["N", 0.1667, 0.8333, 0.4209], ["N", 0.0, 0.0, 0.4209], ["N", 0.1667, 0.3333, 0.4209], ["N", 0.3333, 0.6667, 0.4209], ["N", 0.3333, 0.1667, 0.4209], ["N", 0.5, 0.5, 0.4209], ["N", 0.6667, 0.8333, 0.4209], ["N", 0.5, 0.0, 0.4209], ["N", 0.6667, 0.3333, 0.4209], ["N", 0.8333, 0.6667, 0.4209], ["N", 0.8333, 0.1667, 0.4209], ["Ga", 0.0, 0.5, 0.3789], ["Ga", 0.1667, 0.8333, 0.3789], ["Ga", 0.0, 0.0, 0.3789], ["Ga", 0.1667, 0.3333, 0.3789], ["Ga", 0.3333, 0.6667, 0.3789], ["Ga", 0.3333, 0.1667, 0.3789], ["Ga", 0.5, 0.5, 0.3789], ["Ga", 0.6667, 0.8333, 0.3789], ["Ga", 0.5, 0.0, 0.3789], ["Ga", 0.6667, 0.3333, 0.3789], ["Ga", 0.8333, 0.6667, 0.3789], ["Ga", 0.8333, 0.1667, 0.3789], ["N", 0.1667, 0.6667, 0.3652], ["N", 0.3333, 1.0, 0.3652], ["N", 0.1667, 0.1667, 0.3652], ["N", 0.3333, 0.5, 0.3652], ["N", 0.5, 0.8333, 0.3652], ["N", 0.5, 0.3333, 0.3652], ["N", 0.6667, 0.6667, 0.3652], ["N", 0.8333, 1.0, 0.3652], ["N", 0.6667, 0.1667, 0.3652], ["N", 0.8333, 0.5, 0.3652], ["N", 0.0, 0.8333, 0.3652], ["N", 1.0, 0.3333, 0.3652], ["H", 0.3333, 1.0, 0.3433], ["H", 0.1667, 0.1667, 0.3433], ["H", 0.3333, 0.5, 0.3433], ["H", 0.5, 0.8333, 0.3433], ["H", 0.6667, 0.6667, 0.3433], ["H", 0.6667, 0.1667, 0.3433], ["H", 0.8333, 0.5, 0.3433], ["H", 0.0, 0.8333, 0.3433], ["H", 1.0, 0.3333, 0.3433], ["Ga", 0.0052, 0.5018, 0.9983], ["Ga", 0.1684, 0.8301, 0.0012], ["Ga", 0.9995, 0.9938, 0.001], ["Ga", 0.1692, 0.3355, 0.001], ["Ga", 0.3384, 0.6684, 0.9999], ["Ga", 0.3339, 0.1649, 0.0007], ["Ga", 0.5061, 0.4949, 0.9989], ["Ga", 0.6659, 0.8367, 0.0007], ["Ga", 0.4976, 0.002, 0.0004], ["Ga", 0.6734, 0.3296, 0.9995], ["Ga", 0.8361, 0.6658, 0.0004], ["Ga", 0.8426, 0.1691, 0.9999], ["N", 0.1711, 0.6658, 0.0141], ["N", 0.3315, 0.9981, 0.0147], ["N", 0.1656, 0.1651, 0.0132], ["N", 0.3427, 0.5024, 0.0129], ["N", 0.5013, 0.8363, 0.0141], ["N", 0.5043, 0.3289, 0.0136], ["N", 0.6686, 0.6686, 0.0124], ["N", 0.8355, 0.9987, 0.0143], ["N", 0.6708, 0.1628, 0.0133], ["N", 0.8373, 0.5002, 0.0134], ["N", 0.0022, 0.83, 0.0145], ["N", 0.0032, 0.3369, 0.0143], ["Ga", 0.1668, 0.666, 0.0556], ["Ga", 0.333, 0.9996, 0.0561], ["Ga", 0.1664, 0.1665, 0.0555], ["Ga", 0.3352, 0.5009, 0.0552], ["Ga", 0.4999, 0.8339, 0.0557], ["Ga", 0.5009, 0.3328, 0.0554], ["Ga", 0.6668, 0.6669, 0.0551], ["Ga", 0.8335, 0.0002, 0.0558], ["Ga", 0.6673, 0.1661, 0.0553], ["Ga", 0.8344, 0.4999, 0.0552], ["Ga", 0.0003, 0.8327, 0.0561], ["Ga", 0.0001, 0.3343, 0.0556], ["N", 0.0, 0.5, 0.0694], ["N", 0.1667, 0.8333, 0.0694], ["N", 0.0, 0.0, 0.0694], ["N", 0.1667, 0.3333, 0.0694], ["N", 0.3333, 0.6667, 0.0694], ["N", 0.3333, 0.1667, 0.0694], ["N", 0.5, 0.5, 0.0694], ["N", 0.6667, 0.8333, 0.0694], ["N", 0.5, 0.0, 0.0694], ["N", 0.6667, 0.3333, 0.0694], ["N", 0.8333, 0.6667, 0.0694], ["N", 0.8333, 0.1667, 0.0694], ["Ga", 0.0, 0.5, 0.1114], ["Ga", 0.1667, 0.8333, 0.1114], ["Ga", 0.0, 0.0, 0.1114], ["Ga", 0.1667, 0.3333, 0.1114], ["Ga", 0.3333, 0.6667, 0.1114], ["Ga", 0.3333, 0.1667, 0.1114], ["Ga", 0.5, 0.5, 0.1114], ["Ga", 0.6667, 0.8333, 0.1114], ["Ga", 0.5, 0.0, 0.1114], ["Ga", 0.6667, 0.3333, 0.1114], ["Ga", 0.8333, 0.6667, 0.1114], ["Ga", 0.8333, 0.1667, 0.1114], ["N", 0.1667, 0.6667, 0.1251], ["N", 0.3333, 1.0, 0.1251], ["N", 0.1667, 0.1667, 0.1251], ["N", 0.3333, 0.5, 0.1251], ["N", 0.5, 0.8333, 0.1251], ["N", 0.5, 0.3333, 0.1251], ["N", 0.6667, 0.6667, 0.1251], ["N", 0.8333, 1.0, 0.1251], ["N", 0.6667, 0.1667, 0.1251], ["N", 0.8333, 0.5, 0.1251], ["N", 0.0, 0.8333, 0.1251], ["N", 1.0, 0.3333, 0.1251], ["Ga", 0.1667, 0.6667, 0.1671], ["Ga", 0.3333, 1.0, 0.1671], ["Ga", 0.1667, 0.1667, 0.1671], ["Ga", 0.3333, 0.5, 0.1671], ["Ga", 0.5, 0.8333, 0.1671], ["Ga", 0.5, 0.3333, 0.1671], ["Ga", 0.6667, 0.6667, 0.1671], ["Ga", 0.8333, 1.0, 0.1671], ["Ga", 0.6667, 0.1667, 0.1671], ["Ga", 0.8333, 0.5, 0.1671], ["Ga", 0.0, 0.8333, 0.1671], ["Ga", 1.0, 0.3333, 0.1671], ["N", 0.0, 0.5, 0.1808], ["N", 0.1667, 0.8333, 0.1808], ["N", 0.0, 0.0, 0.1808], ["N", 0.1667, 0.3333, 0.1808], ["N", 0.3333, 0.6667, 0.1808], ["N", 0.3333, 0.1667, 0.1808], ["N", 0.5, 0.5, 0.1808], ["N", 0.6667, 0.8333, 0.1808], ["N", 0.5, 0.0, 0.1808], ["N", 0.6667, 0.3333, 0.1808], ["N", 0.8333, 0.6667, 0.1808], ["N", 0.8333, 0.1667, 0.1808], ["Ga", 0.0, 0.5, 0.2228], ["Ga", 0.1667, 0.8333, 0.2228], ["Ga", 0.0, 0.0, 0.2228], ["Ga", 0.1667, 0.3333, 0.2228], ["Ga", 0.3333, 0.6667, 0.2228], ["Ga", 0.3333, 0.1667, 0.2228], ["Ga", 0.5, 0.5, 0.2228], ["Ga", 0.6667, 0.8333, 0.2228], ["Ga", 0.5, 0.0, 0.2228], ["Ga", 0.6667, 0.3333, 0.2228], ["Ga", 0.8333, 0.6667, 0.2228], ["Ga", 0.8333, 0.1667, 0.2228], ["N", 0.1667, 0.6667, 0.2365], ["N", 0.3333, 1.0, 0.2365], ["N", 0.1667, 0.1667, 0.2365], ["N", 0.3333, 0.5, 0.2365], ["N", 0.5, 0.8333, 0.2365], ["N", 0.5, 0.3333, 0.2365], ["N", 0.6667, 0.6667, 0.2365], ["N", 0.8333, 1.0, 0.2365], ["N", 0.6667, 0.1667, 0.2365], ["N", 0.8333, 0.5, 0.2365], ["N", 0.0, 0.8333, 0.2365], ["N", 1.0, 0.3333, 0.2365], ["H", 0.3333, 1.0, 0.2584], ["H", 0.1667, 0.1667, 0.2584], ["H", 0.3333, 0.5, 0.2584], ["H", 0.5, 0.8333, 0.2584], ["H", 0.6667, 0.6667, 0.2584], ["H", 0.6667, 0.1667, 0.2584], ["H", 0.8333, 0.5, 0.2584], ["H", 0.0, 0.8333, 0.2584], ["H", 1.0, 0.3333, 0.2584], ["Nb", 0.4838, 0.889, 0.7248], ["O", 0.1027, 0.8979, 0.7434], ["O", 0.8493, 0.6606, 0.9599], ["O", 0.3322, 0.2228, 0.6417], ["Nb", 0.6444, 0.9534, 0.6615], ["O", 0.4086, 0.24, 0.8211], ["O", 0.9919, 0.4929, 0.642], ["O", 0.5522, 0.4744, 0.9613], ["O", 0.6737, 0.6116, 0.9087], ["O", 0.046, 0.5213, 0.9597], ["O", 0.3196, 0.1422, 0.9619], ["Al", 0.8953, 0.5561, 0.6621], ["O", 0.6951, 0.3757, 0.911], ["O", 0.5202, 0.3965, 0.8694], ["Nb", 0.4296, 0.2121, 0.8606], ["O", 0.3181, 0.8432, 0.9209], ["Al", 0.1426, 0.9147, 0.7075], ["O", 0.77, 0.112, 0.6407], ["Al", 0.3163, 0.8259, 0.6603], ["O", 0.4791, 0.8122, 0.8386], ["O", 0.9732, 0.602, 0.6957], ["O", 0.4232, 0.4163, 0.7578], ["O", 0.0522, 0.5755, 0.7437], ["Al", 0.8877, 0.53, 0.7284], ["O", 0.5923, 0.2628, 0.6358], ["Al", 0.324, 0.9475, 0.7811], ["O", 0.2226, 0.7656, 0.7896], ["O", 0.3101, 0.7089, 0.7344], ["O", 0.1883, 0.4239, 0.7533], ["O", 0.8081, 0.5955, 0.8599], ["Nb", 0.4894, 0.369, 0.7898], ["O", 0.1578, 0.3478, 0.6426], ["Al", 0.6472, 0.5727, 0.8716], ["O", 0.9748, 0.8638, 0.6907], ["O", 0.148, 0.8141, 0.9608], ["Nb", 0.5384, 0.3532, 0.6612], ["O", 0.1733, 0.8471, 0.6421], ["O", 0.9009, 0.8695, 0.7888], ["O", 0.4809, 0.0109, 0.8009], ["Nb", 0.5312, 0.698, 0.8118], ["O", 0.8939, 0.6916, 0.6407], ["O", 0.0261, 0.1557, 0.7929], ["O", 0.6787, 0.9186, 0.8031], ["Al", 0.1001, 0.6586, 0.8155], ["O", 0.5176, 0.2398, 0.7659], ["O", 0.2949, 0.3481, 0.6974], ["Nb", 0.2123, 0.5889, 0.767], ["O", 0.7164, 0.3342, 0.9613], ["O", 0.4679, 0.5086, 0.8154], ["O", 0.1688, 0.5224, 0.6913], ["Al", 0.1491, 0.6437, 0.7097], ["O", 0.6184, 0.6982, 0.8545], ["Al", 0.8423, 0.9979, 0.9484], ["O", 0.4671, 0.0077, 0.9609], ["O", 0.1751, 0.54, 0.9158], ["Nb", 0.0777, 0.3659, 0.9319], ["O", 0.1812, 0.1729, 0.7455], ["Nb", 0.0807, 0.0216, 0.769], ["Nb", 0.1844, 0.203, 0.6722], ["Al", 0.2751, 0.3467, 0.7353], ["O", 0.9851, 0.6979, 0.913], ["O", 0.0153, 0.1337, 0.6903], ["O", 0.6409, 0.8204, 0.6382], ["O", 0.8847, 0.276, 0.9108], ["Nb", 0.5051, 0.8788, 0.9359], ["O", 0.1238, 0.244, 0.9123], ["Nb", 0.0625, 0.0847, 0.8863], ["O", 0.7227, 0.4608, 0.6726], ["O", 0.2243, 0.0707, 0.6881], ["O", 0.8313, 0.6334, 0.7454], ["O", 0.4041, 0.9859, 0.7455], ["Al", 0.7534, 0.8927, 0.7702], ["O", 0.9494, 0.6553, 0.8048], ["Al", 0.8124, 0.1054, 0.892], ["O", 0.9614, 0.1448, 0.8668], ["Nb", 0.981, 0.7219, 0.8733], ["O", 0.8873, 0.9677, 0.7429], ["O", 0.3537, 0.7134, 0.961], ["O", 0.4704, 0.9576, 0.6413], ["O", 0.4587, 0.8292, 0.6849], ["O", 0.6494, 0.0665, 0.9204], ["Al", 0.7291, 0.2537, 0.929], ["O", 0.2823, 0.6633, 0.641], ["Al", 0.0222, 0.8616, 0.6541], ["O", 0.3864, 0.6618, 0.7869], ["O", 0.2181, 0.0179, 0.7914], ["Al", 0.1908, 0.6749, 0.9415], ["O", 0.865, 0.9994, 0.9116], ["O", 0.2312, 0.1431, 0.867], ["O", 0.9496, 0.9336, 0.9625], ["Al", 0.9001, 0.9687, 0.7054], ["O", 0.6628, 0.8811, 0.9609], ["Nb", 0.5713, 0.2132, 0.7288], ["O", 0.4922, 0.2695, 0.701], ["O", 0.125, 0.9698, 0.9202], ["Al", 0.1516, 0.4963, 0.6559], ["Al", 0.5759, 0.8178, 0.8695], ["O", 0.5988, 0.0777, 0.7081], ["O", 0.1823, 0.3686, 0.9629], ["Nb", 0.3107, 0.0213, 0.9334], ["Nb", 0.697, 0.5076, 0.9368], ["O", 0.9866, 0.8902, 0.8696], ["O", 0.0342, 0.0116, 0.6393], ["O", 0.5306, 0.495, 0.6412], ["O", 0.8884, 0.166, 0.9617], ["O", 0.7886, 0.1926, 0.8191], ["O", 0.7492, 0.3599, 0.7283], ["O", 0.5204, 0.7861, 0.9047], ["O", 0.1132, 0.7017, 0.8518], ["O", 0.2252, 0.8198, 0.6949], ["O", 0.4079, 0.1316, 0.9037], ["O", 0.6793, 0.4833, 0.7959], ["Nb", 0.955, 0.2742, 0.7953], ["Nb", 0.6118, 0.0313, 0.827], ["O", 0.538, 0.1277, 0.8527], ["O", 0.0829, 0.4945, 0.8019], ["O", 0.8758, 0.2536, 0.7629], ["O", 0.7385, 0.9284, 0.6913], ["Nb", 0.8205, 0.6684, 0.783], ["Al", 0.0016, 0.8166, 0.9427], ["O", 0.6548, 0.704, 0.7808], ["O", 0.6096, 0.8785, 0.7472], ["O", 0.6868, 0.9987, 0.8661]]}, "definitions": "The barrier for holes is the channel's valence edge less the insulator's, and that for electrons is the insulator's conduction edge less the channel's. By our own rule, the glass's valence edge passes over one filled level for every 20 anions, which in oxides usually puts it 0.2 to 0.7 eV under the highest, and with nitrogen can put it further. Its conduction edge passes over up to as many empty levels that are spread over fewer than ten atoms.", "run_times": ["r²SCAN and HSE06 on the channel's crystal (4 atoms): 11 s on 16 vCPUs (Intel Xeon).", "melt, quench and vibrations of the glass with PET-MAD, 6 runs (108 atoms): 1,263 to 2,820 s each on 4 vCPUs (AMD EPYC, Intel Xeon).", "r²SCAN relaxation of the glass in the DFT code, 6 runs (108 atoms): 169 to 514 s each on 16 vCPUs (AMD EPYC, Intel Xeon).", "levels of the glass in the DFT code, once with HSE06 and twice with dielectric-dependent PBE0, 6 runs (108 atoms): 266 to 486 s each on 16 vCPUs (AMD EPYC, Intel Xeon).", "melt and quench of the insulator on the channel with PET-MAD, 10 runs (291 atoms): 1,407 to 2,378 s each on 16 vCPUs (AMD EPYC).", "r²SCAN relaxation of the stack in the DFT code, 10 runs (381 atoms): 387 to 877 s each on 16 vCPUs (AMD EPYC, Intel Xeon)."]}